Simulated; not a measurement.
{"material": "Ti(0001) on C-ended Ti₃AlC(111) (antiperovskite structure)", "family": "metal films on conducting carbides and nitrides", "design": {"metal": "Ti(0001)", "substrate": "Ti3AlC(111):C"}, "interface": "Ti(0001) on C-ended Ti₃AlC(111) (antiperovskite structure)", "metal_structure": "hcp", "model": "A clean film on a clean face, at 0 K. It is strained to a common cell with at least six of its atoms to a layer, and never to a smaller one or a multiple of that, even where the two lattices match, so it usually meets the face at many different sites. The work of adhesion is the work to part them, or twice the metal's surface energy if that is less. The contact angle follows from it by the Young–Dupré equation.", "method": "r²SCAN+rVV10 with PAW at 450 eV, in the DFT code. The learned potential PET-MAD searched for the face's reconstruction and the film's placing, and DFT relaxed the lowest that it found, with the ceramic's lower half held and the film's outer layers rigid. There is no dipole correction. Each material's crystal and surface energy, and an insulator's band edges, were calculated once beforehand, and aren't among this design's timed runs.", "check_against_measurements": {"summary": "The work of adhesion was compared with published wetting, mostly read at second hand (Samsonov 1980, Xiao 1996, Nicholas 1998, Frage 2002, and others). Nearly all is of liquid drops, whose works were divided by 0.78, the median ratio of the liquids' measured tensions to the calculated surface energies. Only six pairs on these crystals were scored, too few for a verdict. Changes between Ag, Cu, Co and Ni on TiN were 0.89 J/m² off, against 1.68 for predicting none. The one change of substrate was 2.7 J/m² off, against a single doubtful angle for Co on ZrN, so the least change is supported only for a change of metal. On TiN and TiC, Ag, Cu, Co and Sn came out 0.5 to 1.2 J/m² too high. Pairs that reacted in the laboratory or were disputed were left out, though some are allowed here, such as Co on TiC. The angle was not scored, and the height is unchecked. Those six are all on the rock salt structure. Two that were found later, Cu on Mo₂C and Ag on Ti₂SnC, were missed by 0.1 and 0.2 J/m². The second was calculated to wet fully, so its value is just twice silver's surface energy. The other structures are unchecked, as are films of Sb, Bi and compounds.", "properties": {"work of adhesion": {"bar": "missed, with an error in a change of 1.30 J/m² where at most 0.45 was allowed, on 4 independent changes where 8 were needed", "least_change_taken_as_resolved": "1.5 J/m²"}}}, "known_limit": "The work to part is the strained film's, while the metal's surface energy is the unstrained one. The contact angle, the cap on the work of adhesion and any interface energy therefore mix the two, and may be biased where the strain changes the film's area by over 5%, as it does in this cell. The size of that bias wasn't calculated.", "warnings": ["This face's ending names its highest atoms, or an ionic crystal's highest cation, which needn't make up its whole outer plane."], "caution": "Some of these results are doubtful; see the notes after them.", "work_of_adhesion_J_per_m2": 4.81, "work_to_part_J_per_m2": 5.15, "work_to_part_before_sides_relax_J_per_m2": 6.02, "work_to_part_by_PET_MAD_J_per_m2": 4.73, "given_back_as_sides_relax_J_per_m2": {"film": 0.36, "ceramic": 0.51}, "contact_angle_degrees": 0, "metal_surface_energy_J_per_m2": 2.4, "ceramic_surface_energy_mean_of_both_faces_J_per_m2": 2.89, "first_layer_above_highest_ceramic_atom_angstrom": 1.15, "first_layer_to_nearest_ceramic_atom": {"Ti–Ti": {"least_angstrom": 2.71, "mean_angstrom": 2.78, "film_atoms": 13, "film_atoms_near_the_least": 12, "near_means_within_angstrom": 0.35}, "Ti–Al": {"least_angstrom": 2.81, "mean_angstrom": 3.15, "film_atoms": 13, "film_atoms_near_the_least": 9, "near_means_within_angstrom": 0.35}, "Ti–C": {"least_angstrom": 2.06, "mean_angstrom": 2.36, "film_atoms": 13, "film_atoms_near_the_least": 9, "near_means_within_angstrom": 0.35}}, "in_the_top_angstrom_of_a_cell_of_the_bare_face": "1 C and 3 Ti", "area_angstrom2": 89.9, "film_principal_strains": [-0.0347, -0.0347], "angle_as_laid_between_film_shortest_in_plane_bond_and_face_shortest_repeat_degrees": 16.1, "k_mesh": [3, 3, 1], "crystals": ["Ti₃AlC is indexed in Pm-3m, with a = 4.160 Å, as DFT relaxed it. It started from the Materials Project's entry mp-3271, which PET-MAD relaxed first."], "structure_relaxed_by_PET_MAD": {"cell_angstrom": [[-0.0, 10.191, 0.0], [-8.826, -5.095, 0.0], [0.0, 0.0, 27.928]], "elements": ["Ti", "Ti", "Ti", "Ti", "Ti", "Ti", "Ti", "Ti", "Ti", "Al", "Al", "Al", "C", "C", "C", "Ti", "Ti", "Ti", "Ti", "Ti", "Ti", "Ti", "Ti", "Ti", "Al", "Al", "Al", "C", "C", "C", "Ti", "Ti", "Ti", "Ti", "Ti", "Ti", "Ti", "Ti", "Ti", "Al", "Al", "Al", "C", "C", "C", "Ti", "Ti", "Ti", "Ti", "Ti", "Ti", "Ti", "Ti", "Ti", "Al", "Al", "Al", "C", "C", "C", "Ti", "Ti", "Ti", "Ti", "Ti", "Ti", "Ti", "Ti", "Ti", "Ti", "Ti", "Ti", "Ti", "Ti", "Ti", "Ti", "Ti", "Ti", "Ti", "Ti", "Ti", "Ti", "Ti", "Ti", "Ti", "Ti", "Ti", "Ti", "Ti", "Ti", "Ti", "Ti", "Ti", "Ti", "Ti", "Ti", "Ti", "Ti", "Ti", "Ti", "Ti", "Ti", "Ti", "Ti", "Ti", "Ti", "Ti", "Ti", "Ti", "Ti", "Ti", "Ti"], "positions_angstrom": [[-7.341, -0.841, 5.651], [-4.399, 4.254, 5.651], [-1.457, -0.841, 5.651], [-0.001, 1.68, 5.652], [-5.885, 1.68, 5.652], [-2.943, 6.775, 5.652], [-1.488, 4.254, 5.651], [-7.371, 4.254, 5.651], [-4.43, -0.841, 5.651], [-2.943, 1.698, 5.5], [-0.001, 6.793, 5.5], [-5.885, -3.398, 5.5], [-0.001, 3.397, 6.771], [-5.884, 3.397, 6.771], [-2.942, -1.698, 6.771], [-1.468, 2.549, 7.993], [-7.352, 2.549, 7.993], [-4.41, 7.644, 7.993], [-2.941, -0.003, 7.992], [-8.825, -0.003, 7.992], [-5.883, 5.093, 7.992], [-4.415, 2.549, 7.992], [-1.473, 7.644, 7.992], [-7.356, -2.546, 7.992], [-5.884, -0.001, 7.977], [-2.942, 5.095, 7.977], [-0.0, 10.19, 7.977], [-2.942, 1.698, 9.193], [-0.0, 6.794, 9.193], [-5.884, -3.397, 9.193], [-4.398, 0.811, 10.374], [-1.454, 5.947, 10.438], [-7.379, -4.217, 10.354], [-2.939, 3.375, 10.44], [0.049, 8.492, 10.359], [-5.915, -1.699, 10.379], [-1.488, 0.804, 10.351], [-7.335, 0.871, 10.373], [-4.427, 5.95, 10.434], [-0.022, 3.411, 10.383], [-5.86, 3.412, 10.382], [-2.941, -1.726, 10.382], [-5.885, -0.002, 11.584], [-2.942, 5.093, 11.637], [-0.002, -0.001, 11.557], [-7.416, -0.787, 12.748], [-4.402, 4.255, 12.877], [-1.418, -0.969, 12.706], [-0.126, 1.71, 12.702], [-5.793, 1.722, 12.736], [-2.935, 6.776, 12.874], [-1.484, 4.247, 12.874], [-7.285, 4.348, 12.71], [-4.436, -0.938, 12.74], [-2.965, 1.617, 12.887], [0.086, 6.812, 12.892], [-5.943, -3.338, 12.89], [0.109, 3.269, 14.096], [-6.048, 3.359, 14.089], [-2.89, 8.648, 14.092], [-8.054, 6.525, 15.26], [-6.581, 8.743, 15.28], [-8.977, 10.092, 15.237], [-1.634, 10.13, 15.26], [-4.295, 10.301, 15.269], [-6.778, 11.494, 15.265], [-1.47, 17.595, 15.164], [-1.675, 12.845, 15.168], [-4.424, 12.909, 15.231], [-7.957, 13.885, 15.271], [-2.943, 15.278, 15.446], [-5.683, 5.207, 15.17], [-4.256, 7.553, 15.225], [-6.678, 7.0, 17.656], [-4.778, 9.016, 17.697], [-7.454, 9.798, 17.704], [-8.835, 5.082, 17.601], [-2.744, 11.086, 17.65], [-5.438, 11.722, 17.697], [-8.249, 12.444, 17.65], [-0.576, 12.939, 17.702], [-3.395, 13.711, 17.738], [-6.159, 14.387, 17.704], [-1.374, 15.668, 17.742], [-4.081, 16.441, 17.736], [-2.111, 8.303, 17.701], [-8.379, 6.645, 20.115], [-6.343, 8.605, 20.115], [-9.058, 9.389, 20.115], [-1.59, 9.781, 20.115], [-4.306, 10.564, 20.115], [-7.022, 11.348, 20.115], [-0.912, 17.228, 20.115], [-2.269, 12.524, 20.115], [-4.985, 13.308, 20.115], [-7.7, 14.092, 20.115], [-2.948, 15.268, 20.115], [-5.664, 5.861, 20.115], [-3.627, 7.821, 20.115], [-6.795, 7.037, 22.428], [-4.759, 8.997, 22.428], [-7.474, 9.78, 22.428], [-8.832, 5.077, 22.428], [-2.722, 10.956, 22.428], [-5.438, 11.74, 22.428], [-8.153, 12.524, 22.428], [-0.685, 12.916, 22.428], [-3.401, 13.7, 22.428], [-6.116, 14.484, 22.428], [-1.364, 15.66, 22.428], [-4.08, 16.444, 22.428], [-2.043, 8.213, 22.428]]}, "structure_relaxed_by_DFT": {"cell_angstrom": [[-0.0, 10.191, 0.0], [-8.826, -5.095, 0.0], [0.0, 0.0, 27.928]], "elements": ["Ti", "Ti", "Ti", "Ti", "Ti", "Ti", "Ti", "Ti", "Ti", "Al", "Al", "Al", "C", "C", "C", "Ti", "Ti", "Ti", "Ti", "Ti", "Ti", "Ti", "Ti", "Ti", "Al", "Al", "Al", "C", "C", "C", "Ti", "Ti", "Ti", "Ti", "Ti", "Ti", "Ti", "Ti", "Ti", "Al", "Al", "Al", "C", "C", "C", "Ti", "Ti", "Ti", "Ti", "Ti", "Ti", "Ti", "Ti", "Ti", "Al", "Al", "Al", "C", "C", "C", "Ti", "Ti", "Ti", "Ti", "Ti", "Ti", "Ti", "Ti", "Ti", "Ti", "Ti", "Ti", "Ti", "Ti", "Ti", "Ti", "Ti", "Ti", "Ti", "Ti", "Ti", "Ti", "Ti", "Ti", "Ti", "Ti", "Ti", "Ti", "Ti", "Ti", "Ti", "Ti", "Ti", "Ti", "Ti", "Ti", "Ti", "Ti", "Ti", "Ti", "Ti", "Ti", "Ti", "Ti", "Ti", "Ti", "Ti", "Ti", "Ti", "Ti", "Ti", "Ti"], "positions_angstrom": [[-7.341, -0.841, 5.651], [-4.399, 4.254, 5.651], [-1.457, -0.841, 5.651], [-0.001, 1.68, 5.652], [-5.885, 1.68, 5.652], [-2.943, 6.775, 5.652], [-1.488, 4.254, 5.651], [-7.371, 4.254, 5.651], [-4.43, -0.841, 5.651], [-2.943, 1.698, 5.5], [-0.001, 6.793, 5.5], [-5.885, -3.398, 5.5], [-0.001, 3.397, 6.771], [-5.884, 3.397, 6.771], [-2.942, -1.698, 6.771], [-1.468, 2.549, 7.993], [-7.352, 2.549, 7.993], [-4.41, 7.644, 7.993], [-2.941, -0.003, 7.992], [-8.825, -0.003, 7.992], [-5.883, 5.093, 7.992], [-4.415, 2.549, 7.992], [-1.473, 7.644, 7.992], [-7.356, -2.546, 7.992], [-5.884, -0.001, 7.977], [-2.942, 5.095, 7.977], [0.0, 10.19, 7.977], [-2.942, 1.698, 9.193], [0.0, 6.794, 9.193], [-5.884, -3.397, 9.193], [-4.41, 0.835, 10.384], [-1.461, 5.954, 10.441], [-7.367, -4.232, 10.365], [-2.936, 3.381, 10.442], [0.021, 8.493, 10.367], [-5.896, -1.696, 10.385], [-1.479, 0.828, 10.365], [-7.344, 0.857, 10.384], [-4.428, 5.946, 10.442], [-0.013, 3.404, 10.391], [-5.869, 3.403, 10.391], [-2.942, -1.716, 10.39], [-5.885, -0.001, 11.607], [-2.942, 5.093, 11.643], [-0.0, -0.001, 11.57], [-7.414, -0.792, 12.78], [-4.419, 4.242, 12.868], [-1.41, -0.969, 12.732], [-0.133, 1.703, 12.73], [-5.805, 1.72, 12.778], [-2.939, 6.799, 12.866], [-1.465, 4.238, 12.866], [-7.283, 4.355, 12.73], [-4.434, -0.932, 12.777], [-2.97, 1.621, 12.869], [0.078, 6.806, 12.869], [-5.936, -3.339, 12.868], [0.103, 3.263, 14.105], [-6.048, 3.368, 14.103], [-2.884, 8.642, 14.103], [-8.097, 6.566, 15.288], [-6.56, 8.755, 15.303], [-8.989, 10.073, 15.223], [-1.654, 10.083, 15.288], [-4.316, 10.314, 15.298], [-6.782, 11.474, 15.294], [-1.447, 17.604, 15.149], [-1.682, 12.825, 15.148], [-4.437, 12.93, 15.228], [-7.911, 13.899, 15.289], [-2.943, 15.28, 15.422], [-5.707, 5.228, 15.15], [-4.234, 7.554, 15.221], [-6.718, 6.998, 17.699], [-4.769, 9.024, 17.743], [-7.454, 9.784, 17.746], [-8.833, 5.081, 17.601], [-2.725, 11.05, 17.702], [-5.452, 11.726, 17.742], [-8.228, 12.483, 17.699], [-0.578, 12.955, 17.696], [-3.358, 13.703, 17.715], [-6.138, 14.379, 17.693], [-1.381, 15.701, 17.716], [-4.105, 16.415, 17.712], [-2.129, 8.29, 17.694], [-8.379, 6.648, 20.114], [-6.342, 8.608, 20.114], [-9.058, 9.392, 20.114], [-1.59, 9.784, 20.114], [-4.305, 10.568, 20.114], [-7.021, 11.352, 20.114], [-0.911, 17.231, 20.114], [-2.269, 12.528, 20.114], [-4.984, 13.311, 20.114], [-7.7, 14.095, 20.114], [-2.948, 15.271, 20.114], [-5.663, 5.864, 20.114], [-3.627, 7.824, 20.114], [-6.795, 7.04, 22.427], [-4.758, 9.0, 22.427], [-7.474, 9.784, 22.427], [-8.831, 5.08, 22.427], [-2.721, 10.96, 22.427], [-5.437, 11.744, 22.427], [-8.152, 12.527, 22.427], [-0.685, 12.919, 22.427], [-3.4, 13.703, 22.427], [-6.116, 14.487, 22.427], [-1.364, 15.663, 22.427], [-4.079, 16.447, 22.427], [-2.042, 8.216, 22.427]]}, "work_of_adhesion_is_capped": "The calculated work to part is larger than the metal's own work of cohesion, so the work of adhesion is the latter. The work to part is the interface's, and a margin of under about 0.1 J/m² doesn't settle which would break first.", "notes_on_the_results": {"warnings": ["The ceramic's top, from which the height is taken, is at its highest C, and 0.30 Å above the bare face's. Of the atoms in its outer 1 Å, 3 of 3 C have risen by 0.29 to 0.30 Å, 3 of 3 Al have risen by 0.15 Å and 3 of 9 Ti have sunk by 0.13 Å. The rest have kept their heights within 0.1 Å."]}, "run_times": ["search of a film's placings with PET-MAD (112 atoms): 88 s on 16 vCPUs (AMD EPYC).", "r²SCAN+rVV10 relaxation of a slab, 5 runs (52 to 112 atoms): 55 to 793 s each on 16 vCPUs (AMD EPYC)."]}